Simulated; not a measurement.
{"formula": "I2O5", "space_group": "P2_1/c", "property": "relaxed structure and formation energy", "method": {"name": "r²SCAN", "program": "our DFT code", "known_error": "On layered and molecular crystals in our tests, it missed measured formation enthalpies by 0.09 eV per atom on average, and without dispersion forces made volumes 4% too large. Its competing phases and elements may have used any of our builds. Put on one zero, their energies agreed within 0.13 meV per atom in nine of ten, but about one magnetic run in fifty ended in another state."}, "notes": ["A learned potential took the relaxation's first steps, and DFT finished it. No distortion of lower symmetry was looked for, except any that an order of spins or orbitals brings, so the crystal may be unstable against one.", "The values with spin–orbit coupling rest on a further run, with no atom moved. All the others leave it out. In our tests on six compounds, our DFT code and VASP differed by 0.01 eV per atom on average in the coupling's effect on the formation energy.", "The hull is built from a list of measured and predicted phases of these elements, in the same method. Most of those were relaxed by a learned potential and then loosely by DFT, which in a few left the potential's cell as it was.", "A label such as I1 counts that element's sites, in the structure's order.", "The formation energy is relative to solid I₂ and O₂ molecules.", "Our list of phases has no other structure of this formula, so none was compared.", "The gap in r²SCAN is typically 20 to 30% too narrow, by our tests."], "values": {"formation_energy_eV_per_atom": -0.221, "energy_above_hull_meV_per_atom": 0, "cohesive_energy_eV_per_atom": 2.61, "band_gap_eV": 3.22, "gap_is_direct": false, "least_direct_gap_eV": 3.28, "density_g_per_cm3": 5.04, "volume_Å3_per_atom": 15.71, "magnetic_order": "none", "formation_energy_with_spin_orbit_eV_per_atom": -0.203, "band_gap_with_spin_orbit_eV": 3.14, "least_direct_gap_with_spin_orbit_eV": 3.19, "dimensions_of_bonding": 2, "is_polar": false, "nearest_neighbours_Å": {"I–O": 1.78}, "neighbours": {"I1": "4 O (3 at 1.78 to 1.92 and 1 at 2.42 Å) [IO₃ trigonal pyramid]", "I2": "4 O at 1.78 to 2.21 Å", "O1 and O5": "2 I (1 at 1.82 to 1.85 and 1 at 2.21 to 2.42 Å) (134 to 135° apart)", "O2 and O4": "1 I at 1.78 Å", "O3": "2 I at 1.92 and 1.97 Å (141° apart)"}, "lowest_mixture_of_other_formulas": [{"formula": "IO2", "space_group": "P2_1/c", "share_of_atoms": 0.857, "formation_energy_eV_per_atom": -0.187, "structure_is_from": "the Materials Project"}, {"formula": "O2", "space_group": "C2/m", "share_of_atoms": 0.143, "formation_energy_eV_per_atom": -0.028, "structure_is_from": "the Materials Project"}], "energy_above_that_mixture_meV_per_atom": -57}, "measured": ["Measured: density 5.09 g/cm³ (single crystal, X-ray density, X-ray diffraction).", "Measured: density 4.98 g/cm³ (298 K).", "Measured: formation enthalpy -158.1 kJ/mol.", "Measured: formation enthalpy -158.07 kJ/mol (298 K)."], "structure": {"cell": {"a": 11.034, "b": 5.068, "c": 8.237, "beta": 107.25}, "sites": [["I", "4e", 0.126, 0.1188, 0.2157], ["I", "4e", 0.3739, 0.6783, 0.1589], ["O", "4e", 0.0145, 0.6544, 0.6545], ["O", "4e", 0.1958, 0.0367, 0.4341], ["O", "4e", 0.2497, 0.5305, 0.6209], ["O", "4e", 0.3095, 0.0066, 0.7968], ["O", "4e", 0.4897, 0.6429, 0.8339]], "relaxed_in": "r²SCAN", "before_relaxation": {"source": "a calculated one from the Materials Project", "space_group": "P2_1/c", "cell": {"a": 10.956, "b": 5.029, "c": 8.169, "beta": 107.31}, "sites": [["I", "4e", 0.126, 0.1231, 0.2158], ["I", "4e", 0.3739, 0.6738, 0.1573], ["O", "4e", 0.0137, 0.6528, 0.6551], ["O", "4e", 0.1955, 0.0381, 0.436], ["O", "4e", 0.2498, 0.5332, 0.6229], ["O", "4e", 0.3096, 0.0111, 0.7977], ["O", "4e", 0.491, 0.649, 0.8355]]}}, "notes_on_the_results": {"notes": ["Through its 4 O, each I shares corners with 3 I (I–O–I 134 to 141°).", "The strongest bonds, judged by their lengths, form layers, and the shortest contact between those is I–O at 2.51 Å.", "No moments survive from a start with parallel spins.", "The band gap is indirect, from a point near k = (0, 0.17, 0) to a point near k = (0.24, 0, −0.41). The least direct gap lies at a point near k = (0.24, 0, −0.41). Here k is in the reciprocal axes of the conventional cell."]}, "run_times": {"relaxation_and_ground_state": ["The learned potential PET-MAD, first guess at the structure, which DFT may not use (28 atoms): 16 s on 4 vCPUs (AMD EPYC).", "Our DFT code, r²SCAN single point (28 atoms, 24 k-points, spin-polarised): 11 s on 16 vCPUs (AMD EPYC).", "Our DFT code, r²SCAN single point (28 atoms, 18 k-points): 17 s on 4 vCPUs (AMD EPYC).", "Our DFT code, r²SCAN relaxation, 3 runs (28 atoms): from 17 s (24 k-points, 8 steps) to 25 s (96 k-points, 2 steps) on 16 vCPUs (AMD EPYC), summing to 63 s.", "Our DFT code, r²SCAN single point with band energies, 4 runs (28 atoms, 24 k-points): from 9 s (bands at 15 k-points) to 21 s (bands at 59 k-points) on 16 vCPUs (AMD EPYC), summing to 54 s.", "Our DFT code, r²SCAN+SOC single point with band energies (28 atoms, 18 k-points, bands at 14 k-points): 29 s on 16 vCPUs (AMD EPYC).", "Together these used 44 vCPU-minutes."]}}